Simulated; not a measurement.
{"formula": "Na2SrGeS4", "space_group": "R3c", "property": "the band gap in LAK, TASK, mTASK or HLE17, semilocal stand-ins for a hybrid", "method": {"name": "a meta-GGA made for gaps, starting from the crystal as relaxed in r²SCAN", "program": "VASP 6.6.1", "settings": {"functional": "LAK"}, "run_in": "LAK", "in_general": "Each meta-GGA is self-consistent on the ground state's structure and magnetic order, without spin–orbit coupling. Against measured gaps, our mean signed errors for s–p semiconductors and for insulators over 4.5 eV were: TASK +0.1 and −0.5 eV, mTASK +0.4 and +0.5, LAK −0.2 and −2.4, HLE17 −0.3 and −1.7, and r²SCAN −0.6 and −2.5. All were low for oxides with empty d shells, and TASK averaged −0.7 in oxides and fluorides. VASP gives the levels, and our own scripts find the band edges. Any check in GPAW calls Libxc through a wrapper of our own for LAK and HLE17, and makes some of its PAW files afresh."}, "structure": {"cell": {"a": 23.673, "c": 6.948}, "sites": [["Na", "18b", 0.0064, 0.4648, 0], ["Na", "18b", 0.0673, 0.358, 0.8134], ["Sr", "18b", 0.145, 0.0103, 0.2739], ["Ge", "18b", -0.0003, 0.191, 0.7778], ["S", "18b", 0.002, 0.2532, 0.5322], ["S", "18b", 0.0082, 0.1064, 0.6821], ["S", "18b", 0.0741, 0.2534, 0.9915], ["S", "18b", 0.1852, 0.4258, 0.6112]], "relaxed_in": "r²SCAN", "starting_structure": "a measured one from the Crystallography Open Database"}, "values": {"band_gap_in_LAK_in_eV": 3.45, "excess_of_the_least_direct_gap_over_the_band_gap_in_LAK_in_eV": 0}, "notes_on_the_results": {"notes": ["Band gap in LAK, by VASP, on the structure that r²SCAN gave: 3.45 eV, direct, at Γ.", "Band gap in r²SCAN itself, by our DFT code in the ground state: 3.18 eV, direct, at Γ."]}, "run_times": {"this_calculation": ["VASP, LAK ground state and band-edge search (48 atoms, 8 k-points): 31 min on 16 vCPUs (AMD EPYC)."]}}